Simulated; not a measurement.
{"formula": "Na4Ba2SrAs4", "space_group": "Immm", "property": "Bader charges", "method": {"name": "r²SCAN+rVV10, with Bader's analysis of the density", "program": "our DFT code", "known_error": "In our tests on over 100 crystals, our DFT code's and VASP's mean charges of an element differed by 0.01 e in the median, and by about 0.3 e at most, in perchlorates, where our DFT code's match a calculation with all the electrons."}, "notes": ["Sites are numbered by element in the order of the structure's list, and are given only where an element's atoms differ by 0.05 e or more.", "A Bader charge is not an oxidation state: in a salt it's usually smaller, and in an alloy it also counts how the atoms share the space.", "Our own script averages the atoms' charges, and gives any maximum of the density on a bond between two like atoms of a non-metal or metalloid to those atoms."], "caution": "The crystal's structure or ground state is in some doubt; see the notes after the results.", "structure": {"cell": {"a": 4.932, "b": 7.426, "c": 15.993}, "sites": [["Na", "8l", 0, 0.2009, 0.1747], ["Ba", "4i", 0, 0, 0.3731], ["Sr", "2b", 0, 0.5, 0.5], ["As", "4g", 0, 0.3303, 0], ["As", "4j", 0.5, 0, 0.2031]], "relaxed_in": "r²SCAN+rVV10", "starting_structure": "a calculated one from the Open Quantum Materials Database"}, "values": {"mean_charges_e": {"Na": 0.77, "Ba": 1.23, "Sr": 1.44, "As": -1.75}, "charges_of_unlike_sites_e": {"As1": -1.4, "As2": -2.1}, "mean_basin_volumes_Å3": {"Na": 9.5, "Ba": 29.4, "Sr": 22.6, "As": 43.4}}, "ground_state": {"method": "r²SCAN+rVV10", "program": "our DFT code", "energy_above_hull_meV_per_atom": 17, "magnetic_order": "none"}, "notes_on_the_results": {"notes": ["The remaining notes are on the crystal's structure and ground state.", "In r²SCAN+rVV10, a gap as narrow as this crystal's is often half the real one, or less."]}, "run_times": {"this_property": ["Our DFT code, r²SCAN+rVV10 single point with Bader charges (11 atoms, 135 k-points): 40 s on 4 vCPUs (Intel Xeon)."]}}